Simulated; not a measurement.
{"formula": "Cs3TlTe2O8", "space_group": "P-3m1", "property": "effective masses", "method": {"name": "r²SCAN without spin–orbit coupling or phonons, as the bare bands' conductivity masses, averaged over each edge's carriers at 300 K", "program": "The DFT code and BoltzTraP2 26.3.1", "known_error": "We have no test on bands as narrow as its holes', whose masses depend strongly on the functional, and whose real carriers often hop as small polarons, while in our tests the electrons' masses of 12 semiconductors were 8% off HSE06's."}, "notes": ["A carrier's mass is the harmonic mean over directions.", "The distance to the next band is the least at one k-point, among the states within 0.1 eV of the edge.", "Spin–orbit coupling on its heavy atoms can change the masses markedly.", "The remaining notes are on the crystal's structure and ground state.", "The gap in r²SCAN is typically 20 to 30% too narrow, by our tests."], "structure": {"cell": {"a": 6.598, "c": 8.475}, "sites": [["Cs", "1a", 0, 0, 0], ["Cs", "2d", "1/3", "2/3", 0.3393], ["Tl", "1b", 0, 0, 0.5], ["Te", "2d", "1/3", "2/3", 0.7898], ["O", "2d", "1/3", "2/3", 1.0037], ["O", "6i", 0.1844, 0.8156, 0.7097]], "relaxed_in": "r²SCAN", "starting_structure": "a calculated one from the Alexandria database"}, "values": {"electron_mass_mₑ": 0.74, "electron_masses_by_direction_mₑ": {"in the ab plane": 0.58, "along c": 1.7}, "electron_density_of_states_mass_mₑ": 0.81, "effective_density_of_conduction_states_at_300_K_per_cm3": 1.8e+19, "conduction_bottom_at": "A", "distance_to_the_next_conduction_band_eV": 1.11, "hole_mass_mₑ": 3.7, "hole_masses_by_direction_mₑ": {"in the ab plane": 2.6, "along c": 24}, "hole_density_of_states_mass_mₑ": 5.5, "effective_density_of_valence_states_at_300_K_per_cm3": 3.2e+20, "valence_top_at": "H", "distance_to_the_next_valence_band_eV": 0.5}, "ground_state": {"method": "r²SCAN", "program": "dft", "energy_above_hull_meV_per_atom": 23, "magnetic_order": "none"}, "run_times": {"this_property": ["r²SCAN single point with band energies (14 atoms, 36 k-points, bands at 31 k-points): 18 s on 4 vCPUs (Intel Xeon).", "r²SCAN single point with band energies, 4 runs (14 atoms, 36 k-points): from 8 s to 38 s (both of those: bands at 320 k-points) on 16 vCPUs, summing to 80 s.", "BoltzTraP2, band interpolation and Boltzmann transport (14 atoms, 2 bands, 254 irreducible k-points): 3 s on 4 vCPUs (Intel Xeon).", "Together these used 23 vCPU-minutes."]}}